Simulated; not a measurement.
{"formula": "EuCl2", "space_group": "Pnma", "property": "surface energy and band edges", "of": {"face": "(0 1 1)", "termination": "Cl, with Cl at 0.94 Å and Eu at 1.13 Å beneath it as cut"}, "method": {"name": "r²SCAN+rVV10 on a slab, with HSE06 for the band edges that are marked so", "program": "our DFT code", "known_error": "Magnets with a gap are untested, and on ten faces of other crystals ionisation energies were on average 0.8 eV too low in r²SCAN and 0.4 eV off in HSE06, and up to 1.7 and 1.1 too low."}, "notes": ["The slab was started in the crystal's magnetic order, and no other was tried at the face.", "The band edges are the crystal's own, and leave out the face's states in the gap.", "The moments are sizes, for each element's outermost atoms, however deep those lie. Each is within a sphere whose radius is about 0.4 of its atom's shortest bond, so a change in that bond at the face changes the value by that alone.", "The cut breaks 16.2 Eu–Cl (2.89 to 3.38 Å) bonds per nm², for the two new faces together.", "The slab's atoms weren't shaken in DFT, so any distortion that orders the orbitals at the face may have been missed. In our tests with a U on six faces whose ions have a choice of orbitals, shaking lowered two surface energies, by 12 and 23%.", "The slab is bare and stoichiometric. A learned potential (PET-OMat) chose its cut and starting positions, from which r²SCAN+rVV10 relaxed it, with its middle held. A reconstruction may have been missed.", "The remaining notes are on the crystal's structure and ground state.", "r²SCAN can make the volume of a compound of divalent Eu 5% too small.", "Going by its formulas, the lowest mixture of competing phases holds more trivalent Eu than the crystal does. r²SCAN binds that ion too weakly, and so puts the crystal too low against that mixture, by up to about 30 meV per atom.", "r²SCAN puts europium's filled 4f states too high, so the real gap may be much wider than r²SCAN's.", "r²SCAN+rVV10 can choose the wrong magnetic order, or give one to a crystal that really has none."], "structure": {"cell": {"a": 7.447, "b": 4.435, "c": 8.902}, "sites": [["Eu", "4c", 0.2496, 0.25, 0.118], ["Cl", "4c", 0.0248, 0.25, 0.8334], ["Cl", "4c", 0.1435, 0.25, 0.4291]], "relaxed_in": "r²SCAN+rVV10", "starting_structure": "a calculated one from the Materials Project", "slab": {"atoms": 60, "thickness_A": 19.8, "surface_cell": {"a": 7.45, "b": 9.95, "gamma": 90.0}}}, "values": {"surface_energy_J_per_m2": 0.45, "ionisation_energy_eV": 3.78, "electron_affinity_eV": 2.57, "ionisation_energy_hse06_eV": 5.59, "electron_affinity_hse06_eV": 2.22, "gap_at_face_eV": 1.04, "filled_surface_states_above_valence_top_eV": 0.17, "tensile_surface_stress_averaged_over_directions_N_per_m": 0.4, "outer_atoms_move_out_from_slab_middle_A": {"Cl": -0.13}, "moment_within_spheres_of_topmost_atoms_μB": {"Eu": 6.89}, "their_moment_within_spheres_in_the_crystal_μB": {"Eu": 6.87}}, "ground_state": {"method": "r²SCAN+rVV10", "program": "our DFT code", "energy_above_hull_meV_per_atom": 0, "magnetic_order": "ferromagnetic"}, "notes_on_the_results": {"notes": ["The band edges in HSE06 rest on its gap for the crystal, of 3.37 eV. With divalent europium this gap depends on the code: VASP's is usually about 0.3 eV narrower than our DFT code's."]}, "run_times": {"this_property": ["The learned potential PET-OMat, first guess at the structure, which DFT may not use (12 atoms): 8 s on 4 vCPUs (AMD EPYC).", "The learned potential PET-OMat, screening and relaxations of candidate slabs, 3 runs (at most 96 atoms): from 55 s (1 face) to 5.8 min (13 faces) on 16 vCPUs (AMD EPYC), summing to 7.8 min.", "Our DFT code, r²SCAN+rVV10 relaxation in a fixed cell, 8 runs (spin-polarised, cell with vacuum): from 27 s (24 atoms, 8 k-points, 5 steps) to 82 s (60 atoms, 6 k-points, 4 steps) on 16 vCPUs (AMD EPYC), summing to 7.3 min.", "Our DFT code, r²SCAN+rVV10 single point, 12 runs (spin-polarised): from 10 s (12 atoms, 140 k-points) to 68 s (60 atoms, 9 k-points, cell with vacuum) on 16 vCPUs (AMD EPYC), summing to 6.1 min.", "Our DFT code, r²SCAN+rVV10 single point, 4 runs (spin-polarised): from 19 s (12 atoms, 45 k-points) to 50 s (24 atoms, 6 k-points, cell with vacuum) on 4 vCPUs (AMD EPYC), summing to 2.0 min.", "Our DFT code, r²SCAN+rVV10 single point with band energies, 4 runs (spin-polarised, cell with vacuum): from 79 s (36 atoms, 15 k-points, bands at 26 k-points) to 2.7 min (60 atoms, 9 k-points, bands at 14 k-points) on 16 vCPUs (AMD EPYC), summing to 8.2 min.", "Our DFT code, r²SCAN+rVV10 single point with band energies (12 atoms, 45 k-points, bands at 1 k-point, spin-polarised): 17 s on 4 vCPUs (AMD EPYC).", "Our DFT code, HSE06 single point with band energies (12 atoms, 45 k-points, bands at 3 k-points, spin-polarised): 51 s on 16 vCPUs (AMD EPYC).", "Our DFT code, HSE06 single point, 4 runs (spin-polarised, cell with vacuum): from 91 s (24 atoms, 6 k-points) to 2.6 min (24 atoms, 8 k-points) on 16 vCPUs (AMD EPYC), summing to 8.3 min.", "Together these used 10 vCPU-hours.", "These runs were for 4 cuts of its faces together."]}}